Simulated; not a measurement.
{"formula": "NaTlPb2Cl8", "space_group": "P2/m", "property": "refractive index and optical absorption", "method": {"name": "r²SCAN+rVV10 by independent particles, moved to HSE06's gap, without excitons, local fields, phonons or spin–orbit coupling", "program": "dft", "known_error": "In our tests on 54 crystals with direct gaps over 1.2 eV, it missed the refractive index measured below the gap by 3% on average, while Abbe numbers were about a quarter too high, and absorption near the edge was often only half the measured."}, "notes": ["If p, d or f levels of Tl and Pb form a band edge, spin–orbit coupling mixes them, which can brighten a weak or forbidden transition, though not one that parity forbids, and can shrink the spread between polarisations.", "The onsets share the error of HSE06's gap. In our tests on 150 semiconductors to which it gave 1 to 4 eV, HSE06 missed the measured gap by 0.3 eV on average, and was up to about 1 eV too narrow in ionic ones.", "If this is a halide perovskite, its gap with the coupling is far too narrow: in our tests by 0.5 eV with germanium, and in static cubic cells by 1.1 to 2.1 with tin and 1.5 with lead.", "Coordinates of k are in the reciprocal axes of the conventional cell.", "The remaining notes are on the crystal's structure and ground state.", "The gap of a halide in r²SCAN+rVV10 is typically 25 to 35% too narrow, by our tests."], "caution": "Some of these results are doubtful; see the notes after them.", "structure": {"cell": {"a": 6.307, "b": 8.327, "c": 6.597, "beta": 90.32}, "sites": [["Na", "1a", 0, 0, 0], ["Tl", "1b", 0, 0.5, 0], ["Pb", "2l", 0.5, 0.2476, 0.5], ["Cl", "2m", 0.2537, 0, 0.6582], ["Cl", "2n", 0.2204, 0.5, 0.6658], ["Cl", "4o", 0.2375, 0.2677, 0.1386]], "relaxed_in": "r²SCAN+rVV10", "starting_structure": "a calculated one from the Alexandria database"}, "values": {"refractive_index_at_long_wavelengths": 1.99, "electronic_permittivity": 3.98, "refractive_index_at_589_nm": 2.12, "refractive_index_at_589_nm_by_polarisation": {"at 42° from a": 2.09, "along b": 2.1, "at 43° from c": 2.17}, "birefringence_at_long_wavelengths": 0.032, "birefringence_at_589_nm": 0.081, "abbe_number": null, "onset_of_direct_absorption_at_1_per_μm_eV": 2.53, "onset_above_band_gap_eV": 0.23, "onset_of_direct_absorption_at_10_per_μm_eV": 2.81, "direct_absorption_at_589_nm_per_μm": 0, "efficiency_of_an_ideal_solar_cell_0.5_μm_thick_by_direct_absorption_percent": 11.0}, "ground_state": {"method": "r²SCAN+rVV10", "program": "dft", "energy_above_hull_meV_per_atom": 50, "magnetic_order": "none"}, "notes_on_the_results": {"notes": ["Every transition is moved up by 0.62 eV, which makes the least direct gap 2.41 eV, as in HSE06. The band gap in HSE06 is 2.30 eV, and without phonons nothing is absorbed between the two.", "The transition across r²SCAN+rVV10's least direct gap, at the zone-boundary point k = (0.5, 0, 0), is forbidden or nearly so: its Kane energy 2|p|²/m is under 0.01 eV. The first transition at that point whose mean Kane energy is 1 eV or more lies 2.85 eV higher.", "Some polarisation reaches 1 per μm at 2.52 eV, and at 2.63 eV all of them do, a spread of 0.11 eV. The first polarisation lies at 31° from a and the last at 44° from c, 76° apart.", "Up to 9 eV, the mean ε₂, smoothed by 0.1 eV, has peaks of 1.6 at 2.9 eV, 1.6 at 4.0 eV, 4.4 at 5.5 eV and 7.4 at 6.7 eV.", "The mean index rises by 0.2748 from 656 to 486 nm, for an Abbe number of 4.1, which doesn't count, since the crystal absorbs at or near those wavelengths.", "Sunlight (AM1.5G) offers 8.9 mA/cm² above the band gap of 2.30 eV, of which a film 500 nm thick on a mirror, with no reflection at its front, absorbs 6.0 by direct transitions. With only the radiative loss of a perfect absorber with that gap, a film's efficiency would be 11.0%.", "Spin–orbit coupling, which is left out, narrows the least direct gap by 0.05 eV, and may move the onsets by as much."]}, "run_times": {"this_property": ["HSE06 single point with band energies (12 atoms, 36 k-points, bands at 9 k-points): 28 s on 16 vCPUs (Intel Xeon).", "r²SCAN+rVV10 single point with independent-particle optics (12 atoms, 54 k-points, 115 bands, k·p interpolation between the k-points): 2.3 min on 4 vCPUs (Intel Xeon).", "r²SCAN+rVV10 single point with independent-particle optics (12 atoms, 54 k-points, 1 k-point for the optics, 23 empty bands): 40 s on 4 vCPUs (Intel Xeon).", "Together these used 19 vCPU-minutes."]}}